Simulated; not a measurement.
{"property": "core-level binding energies and their shifts (XPS)", "surface": "bare Mo(110)", "species": "What this step leaves on the surface.", "step": "Dissociative adsorption, on bare Mo(110): H₂ dissociates at a bond to H", "equation": "H₂ → H* + H*", "notation": "A star marks what is bound to the surface.", "molecules": ["H₂, hydrogen"], "structure_from": "r²SCAN+rVV10 in our DFT code relaxed it, after a search with a learned potential. In that functional the step's energy is -1.63 eV, where a negative one is downhill. That doesn't show that the step occurs, and the product may have lower forms.", "series": ["Core levels after a step on several surfaces: H₂ dissociates at a bond to H, changing the surface", "Core levels after a step on bare Mo(110): HY dissociates at a bond to H, changing the molecule HY"], "slab": "The slab was cut from the bulk crystal, with 4 atomic layers. The lowest 2 are held at the bulk's places. Here its cell has 64 Mo and 2 H in all, on 1.12 nm², which makes 0.89 of the added species per nm².", "definition": "A binding energy is the energy that takes one electron out of that atom's core shell, with the other electrons relaxed and the nuclei held, as in the main line of an X-ray photoelectron spectrum (XPS). It counts from the Fermi level. For a shift from a gas, the clean face's work function is added. A shift is this line less the other, so that a positive one is a higher binding energy. Its initial-state part is the change in the depth of the shell's Kohn–Sham level without a hole, and its final-state part is the rest, which is negative where the hole is better screened. Satellites, multiplets and vibrations are left out.", "method": "Plane-wave PAW DFT in VASP 6.6.1, in r²SCAN, RPBE and PBEsol, all on that one structure, with a cutoff of 450 eV, real-space projectors, Gaussian smearing of 0.15 eV, a Γ-centred 3×3 mesh, and the Coulomb kernel cut off across the vacuum. The PAW files are Mo_sv and H. Each energy is the difference of two self-consistent total energies, with and without the hole (ΔSCF). The hole is spherical and has no spin, and the rest of the core is frozen. The runs have no spin. The electron goes to the Fermi level. Our own classical correction, for a charge and its mirror image with the calculated dipole, takes out the repulsion of the hole's periodic images. Charges are Bader's, from critic2, and count the hole's own. They're only a rough guide to a shift, since a hole makes its atom's basin swell, and the border between two atoms of one element moves easily. So a species' gain of Bader electrons overstates what the hole draws from the slab, most of all where its atom is bonded to the surface. A bond here is a distance within about 0.4 Å of the sum of two covalent radii.", "scale": "The calculation gives only differences, so each functional is made to match one measured line of each element, which no shift depends on: Mo 3d5/2 at 227.9 eV from the Fermi level in molybdenum (as given by the X-Ray Data Booklet).", "known_errors": "Our lab check was on faces of metals, clean and with atoms or small molecules. r²SCAN missed 19 measured shifts of the substrate's own top atoms by 0.07 eV on average, or 20% of their mean size (RPBE by 0.06 eV and PBEsol by 0.06 eV), and by 0.1 at most, and had the right sign in 15 of the 15 of 0.2 eV or more. It missed 34 binding energies by 0.20 eV on average, or 0.05% (RPBE by 0.26 eV and PBEsol by 0.27 eV), and by 0.7 at most. In a change of those from one species or surface to another it missed by 0.29 eV, or 23% of the changes' mean size. That met our own marks. On the molecules by which we chose the PAW files, r²SCAN's shifts differed on average from those of all-electron PySCF, whose whole core relaxes, by 0.17 eV for Mo (3%; 4 molecules; 0.04 eV in the final-state part alone). In tests on Al, Cu or Ru, a line moved by 0.02 eV on average and 0.07 at most with the holes twice as far apart, at the same coverage (6 holes, in PBEsol); by 0.01 eV on average and 0.02 at most with a finer k-mesh (6 holes, in PBEsol); by 0.04 eV on average and 0.14 at most with a cutoff of 600 eV and exact projectors (6 holes, in r²SCAN). At the top of a tall species the holes' distance moved one by 0.11 eV. No thicker slab of a metal was tested. No shift of a surface species from a free molecule was checked against measurements, and such a one also has the error of the face's vacuum level. The lines are for this coverage, and include the field of the species in the other cells. In three PBEsol tests outside metals, a quarter of the coverage moved a line by 0.14 to 0.37 eV, or 14 to 27% of the species' change to the vacuum level. A line also depends on its structure: bonds 0.02 Å shorter moved one molecule's Hf 4f by 0.22 eV.", "substrate": {"about": "Its own lines are of a hole in a supercell of 64 atoms of the bulk crystal, at the slab's calculated lattice. The scales' crystals have lattices of their own, so even a pure metal's line can differ a little from the one that sets its scale.", "binding_energy_eV": {"Mo 3d5/2": {"r²SCAN": 227.9, "RPBE": 227.9, "PBEsol": 227.9}}, "clean_face's_work_function_eV": {"r²SCAN": 4.63, "RPBE": 4.45, "PBEsol": 4.74}, "work_function_with_the_species_in_r²SCAN_eV": 4.63}, "lines": [{"line": "Mo 3d5/2", "atom": "Mo1", "which_is": "surface Mo bonded to 2 H and 10 Mo", "atoms_like_it_with_itself": 1, "bond_lengths_ang": {"H": [1.93, 1.93], "Mo": "2.66 to 3.14"}, "height_over_the_clean_face's_outermost_heavy_atom_ang": 0.0, "binding_energy_eV": {"r²SCAN": 227.8, "RPBE": 227.79, "PBEsol": 227.77}, "shifts": [{"from": "the substrate's own line", "eV": {"r²SCAN": -0.09, "RPBE": -0.11, "PBEsol": -0.12}, "initial-state_part_in_r²SCAN_eV": -0.02, "final-state_part_in_r²SCAN_eV": -0.07}], "in_r²SCAN": {"bader_charge_without_and_with_the_hole_e": [0.28, -0.17], "correction_for_the_hole's_images_already_included_eV": 0.0}}, {"line": "Mo 3d5/2", "atom": "Mo2", "which_is": "surface Mo bonded to H and 10 Mo", "atoms_like_it_with_itself": 4, "bond_lengths_ang": {"H": [2.03], "Mo": "2.67 to 3.14"}, "height_over_the_clean_face's_outermost_heavy_atom_ang": 0.0, "binding_energy_eV": {"r²SCAN": 227.75, "RPBE": 227.73, "PBEsol": 227.73}, "shifts": [{"from": "the substrate's own line", "eV": {"r²SCAN": -0.14, "RPBE": -0.17, "PBEsol": -0.17}, "initial-state_part_in_r²SCAN_eV": 0.0, "final-state_part_in_r²SCAN_eV": -0.14}], "in_r²SCAN": {"bader_charge_without_and_with_the_hole_e": [0.08, -0.35], "correction_for_the_hole's_images_already_included_eV": 0.0}}], "agreement_of_the_functionals": {"shifts_whose_sign_they_agree_on": 1, "shifts_whose_sign_they_disagree_on": 0, "other_shifts_within_0.1_eV_of_zero_in_one_or_more": 1, "their_mean_span": "0.03 eV, or 23% of the shifts' mean size"}, "clean_face's_top_atoms'_binding_energies_in_r²SCAN_eV": ["Mo bonded to 10 Mo, 0.0 Å deep: 227.71", "Mo bonded to 14 Mo, 2.1 Å deep: 228.03"], "structure": {"about": "In Å, with z along the outward normal. The atoms with lines are numbered, and the rest of the species and the slab's nearest atoms follow.", "cell_ang": [[10.891, 0.0, 0.0], [-3.63, 10.268, 0.0], [0.0, 0.0, 18.0]], "atoms": ["Mo1 0.00 0.00 0.00", "Mo2 2.73 -0.01 0.00", "H -1.29 0.91 1.11", "H 1.29 -0.91 1.11", "Mo 0.91 1.28 -2.15", "Mo -0.91 -1.28 -2.15", "Mo 1.82 -1.29 -2.16", "Mo 3.64 1.28 -2.17", "Mo 5.44 0.00 -0.02", "Mo -0.92 2.57 0.00", "Mo 0.92 -2.57 0.00", "Mo 1.81 2.56 -0.03", "Mo -2.73 0.01 0.00", "Mo 3.66 -2.59 -0.03", "Mo 4.54 -1.28 -2.16", "Mo -1.82 1.29 -2.16", "Mo 4.53 2.56 -0.03", "Mo -1.81 -2.56 -0.03"]}, "run_times": ["the ground state of a slab in VASP, in PBEsol and then RPBE and then r²SCAN (66 atoms): 2,186 s on 16 vCPUs (AMD EPYC).", "a core hole of a slab in VASP, in PBEsol and then RPBE and then r²SCAN, 2 runs (66 atoms): 1,879 to 2,533 s each on 16 vCPUs (AMD EPYC)."]}